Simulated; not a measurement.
{"formula": "Na3NiF6", "space_group": "P2_1/c", "property": "lattice thermal conductivity", "of": {"temperature_K": 600}, "method": {"name": "the phonons' Boltzmann equation with three-phonon, four-phonon and isotope scattering but none by spins, and wave-like tunnelling between branches, on forces from r²SCAN+U", "program": "The DFT code, phono3py 4.13 and FourPhonon 1.3, with our own scripts for the force constants", "known_error": "In our tests near 300 K, some in PBEsol, crystals that were too anharmonic for this method or had imaginary modes came out at 0.3 to 4 times the measured value."}, "notes": ["The forces are those of the antiferromagnetic state that was calculated, at 0 K. Heat that the spins carry is left out, and so is their scattering of phonons. That scattering would lower the lattice's part, above all where the spins are disordered. In our test at 300 K, MnF₂, MnO and MnTe, and NiO and Fe₂O₃ with a U, came out at 0.7 to 1.4 times their measured conductivities, but Cr₂O₃ at 3.4 times.", "An element's sites are numbered in the order in which the structure lists them.", "Wavevectors q are in the reciprocal axes of the conventional cell.", "The remaining notes are on the crystal's structure and ground state.", "A real form can lie above another if it is made at high pressure or temperature. DFT can also misrank two forms, as r²SCAN puts rutile above anatase, and hcp Co above bcc.", "In our tests on five chlorides and bromides, the gap in r²SCAN with a U was up to 1.5 eV too narrow. We have tested no fluoride, whose gap may be several eV too narrow.", "r²SCAN+U can choose the wrong magnetic order, or give one to a crystal that really has none."], "caution": "Some of these results are doubtful; see the notes after them.", "structure": {"cell": {"a": 5.42, "b": 5.683, "c": 9.458, "beta": 124.35}, "sites": [["Na", "2a", 0, 0, 0], ["Na", "4e", 0.2242, 0.0637, 0.7458], ["Ni", "2d", 0.5, 0, 0.5], ["F", "4e", 0.1615, 0.1792, 0.4448], ["F", "4e", 0.2588, 0.7235, 0.4286], ["F", "4e", 0.3946, 0.0549, 0.2736]], "relaxed_in": "r²SCAN+U (U = 2.4 eV on Ni)", "starting_structure": "a calculated one from the Materials Project"}, "values": {"conductivity_W_per_m_K": null}, "ground_state": {"method": "r²SCAN+U", "program": "dft", "energy_above_hull_meV_per_atom": 12, "magnetic_order": "antiferromagnetic", "kind_of_order_is_decided_in_this_method": false}, "notes_on_the_results": {"notes": ["Those differ slightly, which adds to the error of any difference between the runs, and can by itself fail a check.", "The conductivity isn't settled, since in displacements as large as thermal motion's at 600 K the cubic forces are 32.6% of the harmonic ones, and we trust force constants of the lattice at rest only up to 30%. The fitted force constants give no imaginary phonon.", "Its phonons' widths are on average 21.7% of their frequencies, counting none as over 100%, where we trust this perturbation theory only up to 8%. Without four-phonon scattering, whose calculated rates are unsure once they are so high, the mean width would be 12.4%. The solution itself came to 1.04 W/(m K), as a mean over directions. That and the figures below may be far off, and count as no values. In our tests, crystals that were too anharmonic mostly came out at 0.4 to 0.9 times their measured conductivities, but CuI at 4 times. The force constants were fitted to the forces in 70 randomly displaced supercells, with Born charges found by perturbation theory with PBEsol+U, on the crystal as relaxed in that, with a U of 6.2 eV on Ni.", "By direction, the solution came to 1.03 W/(m K) along a, 1.06 along b and 1.03 along c, and its principal values are 1.02, 1.06 and 1.06. The lowest lies 27° from a.", "The heat capacity is 3.32 MJ/(m³ K). In displacements as large as classical thermal motion's, the cubic forces are 33% of the harmonic ones. The strongest bonds set that figure, which says little of a loosely held atom. Over all the modes, most of which carry little heat, the phonons' widths are on average 21.7% of their frequencies, and would be 12.4% without four-phonon scattering. Four-phonon collisions make 32% of the scattering of those that carry the heat.", "Half of the heat is carried by phonons below 47 cm⁻¹, and nine tenths below 277, in a spectrum that reaches 564 and whose widest gap runs from 420 to 464. Half is carried by free paths of over 3.2 nm, in modes that hold 0.42% of the heat capacity. Half is carried by phonons that are faster than 2.6 km/s, and half by those that live longer than 1.0 ps. These medians follow whichever modes still carry the heat, so more scattering can raise them.", "By frequency, in steps of 50 cm⁻¹ from zero, the shares of the heat are 54, 20, 7, 4, 4, 2, 2 and 2%, with 5% above 400. By branch, counted from the lowest at each wavevector, the first 6 carry 26, 21, 20, 2, 2 and 1%, and the other 54 together 27%.", "These are the 8 modes with the largest shares of the heat on this mesh of 315 wavevectors, each with its number of equivalent wavevectors, its frequency, speed and lifetime, and their joint share: branch 3 at q = (0, 1/7, 0), ×2, 48 cm⁻¹, 5.4 km/s, 1.9 ps, 3.7%; branch 1 at q = (1/9, 0, −1/5), ×2, 20 cm⁻¹, 2.9 km/s, 7.5 ps, 3.5%; branch 3 at q = (1/9, 0, 0), ×2, 41 cm⁻¹, 4.8 km/s, 2.4 ps, 3.3%; branch 3 at q = (0, 0, 1/5), ×2, 44 cm⁻¹, 5.0 km/s, 2.2 ps, 3.2%; branch 3 at q = (1/9, 0, −1/5), ×2, 38 cm⁻¹, 4.8 km/s, 2.2 ps, 3.0%; branch 1 at q = (0, 0, 1/5), ×2, 20 cm⁻¹, 2.6 km/s, 6.7 ps, 2.7%; branch 1 at q = (0, 1/7, 0), ×2, 25 cm⁻¹, 2.9 km/s, 4.3 ps, 2.4%; branch 1 at q = (1/9, 1/7, 0), ×4, 34 cm⁻¹, 2.8 km/s, 2.8 ps, 2.3%. The modes nearest Γ also stand for the longer waves that the mesh misses, so their shares, and those of the lowest frequencies, depend on the mesh. The four-phonon rates are sampled at random, so the lifetime and share of a mode that is scattered mostly that way can be far off.", "It would be 18% higher without four-phonon scattering, the same with one isotope of each element, and the same by relaxation times, which treat every collision as resisting the flow. Tunnelling between modes gives 69% of it, or 0.72 W/(m K), which is left out of the shares of the heat above. Our own correction for the longest sound waves, which phono3py's mesh samples poorly, gives 6% of the conductivity. In grains of 100 nm, whose walls scatter every phonon, it is 1.02 W/(m K), or 98% as much. That includes 0.72 W/(m K) of tunnelling, which was calculated again with the walls' scattering added to the modes' widths. Of the heat in those grains, tunnelling aside, half is carried below 49 cm⁻¹ and nine tenths below 292, and the lowest three branches carry 66%. With tunnelling, the conductivity within such a grain is 1.01 W/(m K) along a, 1.04 along b and 1.00 along c. Tunnelling isn't calculated again for the mean values without four-phonon scattering and with one isotope of each element, but is held at 0.72 W/(m K).", "By the fitted force constants, the lowest optical mode at Γ is 76 cm⁻¹, with 50% of its kinetic energy on F (26% on F1 and 15% on F2), 27% on Ni and 23% on Na (19% on Na2); and the lowest mode of the waves that double the cell, at q = (1/2, 0, 0), is 44 cm⁻¹, with 72% of its kinetic energy on F (27% on F1 and 25% on F3) and 28% on Na (16% on Na2 and 11% on Na1). A mode can be low because its atoms are heavy, so these shares needn't show which atom is held most loosely.", "At 600 K its phonons are strongly damped. Heat then also shifts their frequencies, which is left out, and can change the value by a third or more.", "A separate calculation of its harmonic spectrum, by frozen waves, found no imaginary mode at its own wavevectors.", "The remaining notes are on the crystal's structure and ground state.", "The crystal lies 12 meV per atom above another structure of this formula, one from the Materials Project in space group P2_1/c, which starts out like this one and relaxes to a lower minimum.", "The magnetic order is undecided, since the lowest states are too close to rank with confidence."]}, "run_times": {"this_property": ["Drawing of randomly displaced supercells: 1 s on 4 vCPUs (AMD EPYC).", "r²SCAN+U single point, 73 runs (spin-polarised): from 30 s (60 atoms, 9 k-points) to 5.9 min (100 atoms, 9 k-points) on 16 vCPUs (AMD EPYC), summing to 2.0 h.", "r²SCAN+U single point, with its SCF unconverged (100 atoms, 2×2×2 k-mesh, spin-polarised): 17 min on 16 vCPUs (AMD EPYC).", "r²SCAN+U single point (100 atoms, 2×2×2 k-mesh, spin-polarised): 55 min on 32 vCPUs (Intel Xeon).", "PBEsol+U single point, 3 runs (20 atoms, spin-polarised): from 13 s (24 k-points, light settings) to 22 s (36 k-points) on 4 vCPUs (AMD EPYC), summing to 49 s.", "PBEsol+U single point (20 atoms, 160 k-points, spin-polarised): 22 s on 16 vCPUs (AMD EPYC).", "PBEsol+U search for the lowest filling of the orbitals, 2 runs (20 atoms, 12 k-points, spin-polarised, light settings): 11 s to 2.5 min each on 4 vCPUs (AMD EPYC).", "PBEsol+U relaxation (20 atoms, 36 k-points, spin-polarised, 5 steps): 11 s on 16 vCPUs (AMD EPYC).", "PBEsol+U single point with band energies, 2 runs (20 atoms, 160 k-points, spin-polarised): 25 s (bands at 147 k-points) and 26 s (bands at 87 k-points) on 16 vCPUs (AMD EPYC).", "PBEsol+U DFPT permittivity and Born charges with their ground state (20 atoms, 75 k-points, further k-points of its own for the field's response, spin-polarised): 3.5 min on 16 vCPUs (AMD EPYC).", "phono3py and FourPhonon, phonon Boltzmann transport with three-phonon scattering and randomly sampled four-phonon processes, after a fit of force constants to given forces (20 atoms, 315 three-phonon q-points): 4.6 min on 16 vCPUs (AMD EPYC).", "Together these used 68 vCPU-hours."]}}